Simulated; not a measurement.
{"formula": "Tl2BeSnSe4", "space_group": "I-4", "property": "refractive index and optical absorption", "method": {"name": "r²SCAN+rVV10 by independent particles, moved to HSE06's gap, without excitons, local fields, phonons or spin–orbit coupling", "program": "dft", "known_error": "In our tests on 54 crystals with direct gaps over 1.2 eV, it missed the refractive index measured below the gap by 3% on average, while Abbe numbers were about a quarter too high, and absorption near the edge was often only half the measured."}, "notes": ["If p, d or f levels of Tl form a band edge, spin–orbit coupling mixes them, which can brighten a weak or forbidden transition, though not one that parity forbids.", "The onsets share the error of HSE06's gap. In our tests on 56 compounds of Tl, Pb or Bi, HSE06 without spin–orbit coupling missed the measured gap by 0.5 eV on average, and was usually too wide.", "Coordinates of k are in the reciprocal axes of the conventional cell.", "The remaining notes are on the crystal's structure and ground state.", "The gap in r²SCAN+rVV10 is typically 20 to 30% too narrow, by our tests.", "With spin–orbit coupling a gap in r²SCAN+rVV10 is usually too narrow, so it needn't be nearer the real one than the gap without."], "caution": "Some of these results are doubtful; see the notes after them.", "structure": {"cell": {"a": 7.267, "c": 8.278}, "sites": [["Tl", "2a", 0, 0, 0], ["Tl", "2c", 0, 0.5, 0.25], ["Be", "2b", 0, 0, 0.5], ["Sn", "2d", 0, 0.5, 0.75], ["Se", "8g", 0.1601, 0.2334, 0.6069]], "relaxed_in": "r²SCAN+rVV10", "starting_structure": "a calculated one from the Alexandria database"}, "values": {"refractive_index_at_long_wavelengths": 2.88, "electronic_permittivity": 8.28, "refractive_index_at_589_nm": 3.34, "refractive_index_at_589_nm_by_polarisation": {"across c": 3.5, "along c": 3.0}, "birefringence_at_long_wavelengths": 0.359, "birefringence_at_589_nm": 0.5, "abbe_number": null, "onset_of_direct_absorption_at_1_per_μm_eV": 2.5, "onset_above_band_gap_eV": 0.52, "onset_of_direct_absorption_at_10_per_μm_eV": 2.58, "direct_absorption_at_589_nm_per_μm": 0, "efficiency_of_an_ideal_solar_cell_0.5_μm_thick_by_direct_absorption_percent": 9.7}, "ground_state": {"method": "r²SCAN+rVV10", "program": "dft", "energy_above_hull_meV_per_atom": 59, "magnetic_order": "none"}, "notes_on_the_results": {"notes": ["Every transition is moved up by 0.43 eV, which makes the least direct gap 2.41 eV, as in HSE06. The band gap in HSE06 is 1.98 eV, and without phonons nothing is absorbed between the two.", "The transition across r²SCAN+rVV10's least direct gap, at a point near k = (0, 0, 0.8), is forbidden or nearly so: its Kane energy 2|p|²/m is under 0.01 eV. The first transition at that point whose mean Kane energy is 1 eV or more lies 0.83 eV higher.", "The polarisations' onsets lie close together: their spread, from where one reaches 1 per μm to where all do, is 0.03 eV.", "Up to 9 eV, the mean ε₂, smoothed by 0.1 eV, has peaks of 9.8 at 2.8 eV and 12 at 5.6 eV.", "The mean index rises by 0.9954 from 656 to 486 nm, for an Abbe number of 2.4, which doesn't count, since the crystal absorbs at or near those wavelengths.", "Sunlight (AM1.5G) offers 15.0 mA/cm² above the band gap of 1.98 eV, of which a film 500 nm thick on a mirror, with no reflection at its front, absorbs 6.3 by direct transitions. With only the radiative loss of a perfect absorber with that gap, a film's efficiency would be 9.7%. With so indirect a gap a real film also absorbs with a phonon's help, as silicon does, and could be far more efficient.", "Spin–orbit coupling, which is left out, narrows the least direct gap by 0.17 eV, and may move the onsets by as much."]}, "run_times": {"this_property": ["HSE06 single point with band energies (8 atoms, 4×4×4 k-mesh, bands at 5 k-points): 33 s on 16 vCPUs (Intel Xeon).", "r²SCAN+rVV10 single point with independent-particle optics (8 atoms, 72 k-points, 36-point k-mesh for the optics, 93 bands, k·p interpolation between the k-points): 52 s on 4 vCPUs (Intel Xeon).", "r²SCAN+rVV10 single point with independent-particle optics (8 atoms, 72 k-points, 1 k-point for the optics, 16 empty bands): 31 s on 4 vCPUs (Intel Xeon).", "Together these used 14 vCPU-minutes."]}}